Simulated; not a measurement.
{"step": "RuO(tmm)* → RuO* + tmm*", "abbreviations": {"tmm": "trimethylenemethane, C4H6"}, "face": "Ru(10-11)", "about": "Part of a network of reactions for the thermal atomic layer deposition of Ru on itself. The slab was cut from the crystal at rev-vdW-DF2's lattice (a = 2.711, c = 4.276 Å), and is 6.5 Å thick, with its lowest 50% of atoms held. In rev-vdW-DF2 its surface energy is 10% above that of the lowest face that was tried, (0001). In rev-vdW-DF2's tests of this slab with Cl, CO and an adatom, a finer k-mesh than the energies' moved an energy of adsorption by up to 0.02 eV (1.0%), a wider cell (where the site was the same) by 0.008 eV (0.4%), and more held layers by 0.09 eV (4.8%), where the percentages are of those energies' mean size.", "method": "Plane-wave PAW DFT in our DFT code. rev-vdW-DF2 made the structures and vibrations, from starts that learned potentials proposed, and r²SCAN+rVV10, optB88-vdW and RPBE are single points on those structures. optB88-vdW is close kin to rev-vdW-DF2, so their agreement shows little, and RPBE has no dispersion, so it binds large fragments too weakly. A star marks what is adsorbed. Each fragment is alone in its cell on a clean face, where a film that grows is crowded and rough. Energies are electronic, with no zero-point energy unless they say so. The slab is Ru56, with its lowest 28 atoms held, in a cell of 0.93 nm² by 25 Å, with a dipole correction. Its k-mesh is 2×2 shifted for structures and 3×3 for energies, which are extrapolated from a Gaussian smearing of 0.2 eV. Each energy had a search for lower electronic states. rev-vdW-DF2's also tested for a magnet, and the other methods have spin only where it found one. Wavenumbers are with the slab held still, so by the reduced mass the stretch of a bond to one of its atoms is too low, by up to about half where that atom is much the lighter. Reactants and products are each at their lowest found, and apart, from runs that aren't among those timed here. Atoms count as bonded within 1.22 times the sum of their covalent radii plus 0.1 Å, and hollows of different stacking aren't told apart.", "search": "The learned potential PET-MAD began 64 scans, and refined the lowest, which it also tried at 24 other places. Another learned potential climbed from 32 copies of the lowest tops. DFT tried 3 of the lowest paths, and a lower one may exist. Moves between sites and conformers are taken to be faster than the step. One calculator jumped between all these structures, which is the likely cause of any warning on its trajectory's energy.", "known_errors": ["Against 15 barriers of small molecules on Ru, Rh, Ir and NiAl, derived from measurements (three are those of functionals that match molecular beams, one of them RPBE), the mean absolute error was 0.41 eV (46% of the mean size) in rev-vdW-DF2, 0.50 (55%) in r²SCAN+rVV10, 0.35 (39%) in optB88-vdW and 0.16 (18%) in RPBE. On average rev-vdW-DF2 put the 7 from the gas 0.56 eV (77%) too low, the 5 splittings on the surface 0.29 eV (31%) too low and the 3 recombinations 0.28 eV (22%) too high. In rev-vdW-DF2, 29 differences between them of over 0.2 eV (0.87 on average) were 58% off, and 86% had the right sign. So rev-vdW-DF2 missed our pass mark (0.2 eV and 25%, with differences under 50% off and 85% right in sign). RPBE met it. Trends between faces are barely tested. No measured case had a halogen, a precursor or a large ligand, or was on Mo or a silicide.", "In all 26 whole reactions that were checked against tabulated enthalpies (of metal halides, carbonyls and RuO₄), all four methods put the way from the gaseous precursor to the film too far uphill, by a mean 1.6 to 1.9 eV a molecule (47% to 57% of the mean size). Their spread doesn't show this error, and how it's shared among the steps is unknown.", "A random 162 steps were searched again on PET-MAD alone, about three times as hard and from another seed. In rev-vdW-DF2 its top was over 0.1 eV lower (about 14% of a typical barrier) in 24, and that much higher in 11. Only 10 of the lower ones were converged saddles that lead to the products, and those were at most 0.5 eV lower.", "As a test of the program alone, VASP made r²SCAN+rVV10 single points on the same structures for 1099 steps of smaller fragments without spin. Its barriers differed from our DFT code's by a mean 0.004 eV (0.6% of their mean size), and by at most 0.03."], "outcome": "The top is a saddle that was converged on DFT's forces, with a negative curvature along its mode. DFT relaxations from its two sides gave the structures before and after it. Those could stop at 0.05 eV/Å, so either may be a shelf and no true minimum. It's the highest point of a path of several stages, not all of which DFT followed. The reactants are still whole on both sides of this saddle, so it only changes how they're bound. This stage only stretches the bond past its limit, and the step then ends over a later saddle, 0.02 eV lower in rev-vdW-DF2.", "top_above_the_reactants_eV": {"rev-vdW-DF2": 0.65, "r²SCAN+rVV10": 0.7, "optB88-vdW": 0.63, "RPBE": 0.64, "range": "0.07 eV, 11% of their mean size (0.07 eV without RPBE)"}, "reaction_energy_eV": {"rev-vdW-DF2": 0.08, "r²SCAN+rVV10": 0.1, "optB88-vdW": 0.09, "RPBE": 0.15, "range": "0.07 eV, 67% of their mean size (0.02 eV without RPBE)", "signs": "agree"}, "rates": {"about": "By transition-state theory, at kT/h over the highest in free energy of the top and the two sides, with no tunnelling, diffusion or count of equivalent paths. Where two fragments meet, a constant is per site, and is to be multiplied by both coverages. The adsorbate's atoms vibrate harmonically on a rigid slab, with imaginary modes and those under 50 cm⁻¹ raised to that, which understates the entropy of what is loosely bound.", "°C": [200, 300, 400], "forward": {"rev-vdW-DF2_zero_point_change_to_the_top_eV": -0.03, "rev-vdW-DF2_prefactor_over_the_top_at_300_°C_per_s": "9.3e+12", "log10_rate_constant_per_s": {"rev-vdW-DF2": [6.3, 7.5, 8.3], "r²SCAN+rVV10": [5.7, 7.0, 8.0], "optB88-vdW": [6.5, 7.7, 8.5], "RPBE": [6.3, 7.5, 8.4], "range": [0.8, 0.7, 0.5], "range_without_RPBE": [0.8, 0.7, 0.5]}}, "backward": {"rev-vdW-DF2_zero_point_change_to_the_top_eV": -0.01, "rev-vdW-DF2_prefactor_over_the_top_at_300_°C_per_s": "1.1e+13", "log10_rate_constant_per_s": {"rev-vdW-DF2": [7.1, 8.2, 8.9], "r²SCAN+rVV10": [6.7, 7.8, 8.7], "optB88-vdW": [7.4, 8.4, 9.1], "RPBE": [7.9, 8.8, 9.5], "range": [1.2, 1.0, 0.8], "range_without_RPBE": [0.7, 0.6, 0.4]}}}, "in_rev-vdW-DF2": {"apart": {"RuO(tmm)*": "Ru to 4 Ru; C to 1 Ru; C to 2 Ru (×2); O to 2 Ru", "RuO*": "Ru to 4 Ru; O to 2 Ru", "tmm*": "C to 1 Ru; C to 2 Ru (×3)"}, "along_the_path": {"before": {"eV_against_the_top_on_the_structures_mesh": -0.18, "parting_Ru1–C6_Å": 2.13, "bonded": "Ru to 4 Ru; C to 1 Ru (×2); C to 2 Ru; O to 2 Ru"}, "top": {"eV_against_the_top_on_the_structures_mesh": 0.0, "parting_Ru1–C6_Å": 2.33, "bonded": "Ru to 5 Ru; C to 1 Ru (×4); O to 2 Ru"}, "after": {"eV_against_the_top_on_the_structures_mesh": -0.04, "parting_Ru1–C6_Å": 2.65, "bonded": "Ru to 4 Ru; C to 1 Ru (×4); O to 2 Ru"}}, "at_the_top": {"bonds_to_the_slab_Å": {"Ru1–Ru(s)": [2.38, 2.41, 2.7, 2.79, 3.12], "C2–Ru(s)": [2.25], "C5–Ru(s)": [2.15], "C6–Ru(s)": [2.36], "C9–Ru(s)": [2.27], "O12–Ru(s)": [2.04, 2.04]}, "own_bonds_Å": {"C2–C5": 1.45, "Ru1–C6": 2.33, "C5–C6": 1.49, "C5–C9": 1.44, "Ru1–O12": 1.99}, "bader_charge_e": -1.04, "bader_charges_e": {"Ru1": 0.35, "C2": -0.18, "C5": -0.07, "C6": -0.3, "C9": -0.17, "O12": -0.88}, "work_function_eV": {"clean": 5.2, "with_it": 4.43}, "d_band_centre_of_the_bonded_atoms_when_clean_eV": -1.38, "largest_move_of_a_slab_atom_Å": 0.17, "wavenumbers_cm-1": "129i 76 123 136 156 200 244 285 311 320 328 368 422 453 514 580 716 733 807 863 894 960 966 1000 1004 1262 1298 1335 1404 1420 2720 2844 2980 2996 3067 3083", "structure_Å": "Ru1 0.00 0.00 1.46; C2 4.05 2.30 2.05; H3 4.39 3.25 2.47; H4 4.76 1.47 2.16; C5 2.64 1.99 2.18; C6 2.13 0.59 2.22; H7 2.95 -0.14 2.38; H8 1.43 0.42 3.08; C9 1.78 3.15 2.09; H10 0.70 3.00 2.19; H11 2.15 4.09 2.52; O12 -1.98 -0.07 1.67; Ru(s) 0.62 1.40 -0.36; Ru(s) 0.64 -1.56 -0.27; Ru(s) -1.99 1.30 0.16; Ru(s) -2.02 -1.43 0.15; Ru(s) 2.79 -0.10 0.06; Ru(s) 2.88 2.68 0.17"}}, "run_times": ["a search for a fragment's poses with the learned potential PET-MAD (68 atoms): 741 s on 16 vCPUs (Intel Xeon).", "a search for a step's saddles with the learned potential PET-MAD (68 atoms): 2,906 s on 16 vCPUs (AMD EPYC).", "rev-vdW-DF2 search for a saddle and its ends in our DFT code, with the learned potential PET-MAD choosing the steps, 4 runs (68 atoms): 325 to 2,264 s each on 16 vCPUs (AMD EPYC, Intel Xeon).", "rev-vdW-DF2 relaxation of a slab in our DFT code (56 atoms): 27 s on 16 vCPUs (AMD EPYC).", "rev-vdW-DF2 single point on a slab in our DFT code, with a search for lower electronic states, 3 runs (56 to 68 atoms): 19 to 386 s each on 16 vCPUs (AMD EPYC).", "r²SCAN+rVV10 single point on a slab in our DFT code, with a search for lower electronic states, 2 runs (56 to 68 atoms): 107 to 216 s each on 16 vCPUs (AMD EPYC, Intel Xeon).", "optB88-vdW single point on a slab in our DFT code, with a search for lower electronic states, 2 runs (56 to 68 atoms): 63 to 68 s each on 16 vCPUs (Intel Xeon).", "RPBE single point on a slab in our DFT code, with a search for lower electronic states, 2 runs (56 to 68 atoms): 29 to 83 s each on 16 vCPUs (AMD EPYC, Intel Xeon).", "searches for saddles and their ends with a learned potential, and not DFT (68 atoms): 26 s on one shared H100.", "rev-vdW-DF2 force constants of an adsorbate by finite differences in our DFT code, 2 runs (68 atoms): 305 to 704 s each on 16 vCPUs (AMD EPYC, Intel Xeon)."]}